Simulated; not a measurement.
{"formula": "Y4RhCl5", "space_group": "C2/m", "property": "electric field gradients and quadrupole couplings", "method": {"name": "r²SCAN+rVV10", "program": "dft", "known_error": "In our tests on 74 crystals, none a known magnet or with a U, 83 quadrupole couplings lay typically 10% from the measured ones, but small ones can be far off, and in four salts with nearly degenerate d orbitals Fe's Mössbauer splittings were mostly 1.6 to 3 times too large."}, "notes": ["The gradients are for atoms at rest. Vzz is the tensor's principal value of largest size. A coupling is the size of eQVzz/h, for the isotope's tabulated quadrupole moment Q (Stone, IAEA, INDC(NDS)-0833, 2021). A site's number counts its element's sites in the structure's order.", "The gradients are those of the magnetic state, whose order, uneven filling of the orbitals or slight distortion can give a site a gradient or an asymmetry that the structure's symmetry forbids. Where it makes a site's atoms differ, the largest is given. An NQR line leaves out the hyperfine field of that order, which would split it.", "The remaining notes are on the crystal's structure and ground state.", "Without a U, r²SCAN+rVV10 can turn an insulating oxide or halide with moments into a metal.", "r²SCAN+rVV10 can give a metal moments that are too large, or that the real one lacks, and can choose the wrong order."], "caution": "Some of these results are doubtful; see the notes after them.", "structure": {"cell": {"a": 17.717, "b": 3.859, "c": 8.152, "beta": 105.39}, "sites": [["Y", "4i", 0.1554, 0, 0.0913], ["Y", "4i", 0.4966, 0, 0.7699], ["Rh", "2a", 0, 0, 0], ["Cl", "2c", 0, 0, 0.5], ["Cl", "4i", 0.3239, 0, 0.1468], ["Cl", "4i", 0.325, 0, 0.6621]], "relaxed_in": "r²SCAN+rVV10", "starting_structure": "a calculated one from the Alexandria database"}, "values": {"sites": {"Y1": {"Vzz_1e21_V_per_m2": -5.71, "asymmetry": 0.42}, "Y2": {"Vzz_1e21_V_per_m2": 7.58, "asymmetry": 0.39}, "Rh": {"Vzz_1e21_V_per_m2": 10.7, "asymmetry": 0.4}, "Cl1": {"Vzz_1e21_V_per_m2": -4.86, "asymmetry": 0.68, "Vzz_axis": "at 89° to its shortest bond (to Y)", "isotope": "35Cl", "quadrupole_coupling_size_MHz": 9.6, "highest_NQR_line_MHz": 5.16}, "Cl2": {"Vzz_1e21_V_per_m2": 1.29, "asymmetry": 0.42, "Vzz_axis": "along a (towards a neighbouring Y)", "isotope": "35Cl", "quadrupole_coupling_size_MHz": 2.54, "highest_NQR_line_MHz": 1.31}, "Cl3": {"Vzz_1e21_V_per_m2": -1.77, "asymmetry": 0.71, "Vzz_axis": "at 72° to its shortest bond (to Y)", "isotope": "35Cl", "quadrupole_coupling_size_MHz": 3.5, "highest_NQR_line_MHz": 1.89}}}, "ground_state": {"method": "r²SCAN+rVV10", "program": "dft", "energy_above_hull_meV_per_atom": 54, "magnetic_order": "ferromagnetic", "kind_of_order_is_decided_in_this_method": false}, "notes_on_the_results": {"notes": ["By Löwdin's projections, Cl1's p orbital along the axis of Vzz holds 1.90 electrons, and the two across it 1.81 each on average; Cl2's p orbital along the axis of Vzz holds 1.80 electrons, and the two across it 1.83 each on average; Cl3's p orbital along the axis of Vzz holds 1.83 electrons, and the two across it 1.81 each on average. These counts move charge from anions to cations, so they compare only between sites with like neighbours, and to about 0.03 electron. In our tests an imbalance of under 0.2 electron followed the gradient poorly.", "At Y1, Y2 and Rh, a coarser mesh of k-points may change the gradient by up to a quarter, or by 0.04 × 10²¹ V/m² where it is small.", "The remaining notes are on the crystal's structure and ground state.", "The magnetic order is undecided, since the lowest states are too close to rank with confidence."]}, "run_times": {"this_property": ["r²SCAN+rVV10 single point with electric field gradients, 2 runs (10 atoms, spin-polarised): 97 s (756 k-points) and 5.6 min (1,470 k-points) on 16 vCPUs (Intel Xeon).", "r²SCAN+rVV10 single point (10 atoms, 405 k-points, spin-polarised): 2.0 min on 16 vCPUs (Intel Xeon).", "Together these used 2.4 vCPU-hours."]}}